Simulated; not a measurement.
{"formula": "GaGeBr3", "space_group": "Cmcm", "property": "relaxed structure and formation energy", "method": {"name": "r²SCAN+rVV10", "program": "dft"}, "notes": ["A learned potential took the relaxation's first steps, and DFT finished it. No distortion of lower symmetry was looked for, except any that an order of spins or orbitals brings, so the crystal may be unstable against one.", "The hull is built from a list of measured and predicted phases of these elements, in the same method. Most of those were relaxed by a learned potential and then loosely by DFT, which in a few left the potential's cell as it was.", "A label such as Br1 counts that element's sites, in the structure's order.", "Our list of phases has no other structure of this formula, so none was compared.", "The gap of a halide in r²SCAN+rVV10 is typically 25 to 35% too narrow, by our tests."], "structure": {"cell": {"a": 4.054, "b": 13.206, "c": 10.425}, "sites": [["Ga", "4c", 0, 0.2543, 0.25], ["Ge", "4a", 0, 0, 0], ["Br", "4c", 0, 0.9259, 0.25], ["Br", "8f", 0, 0.3609, 0.558]], "relaxed_in": "r²SCAN+rVV10", "before_relaxation": {"source": "a guess, made by putting other elements into a structure that a learned potential had relaxed, and scaling its cell", "space_group": "Cmcm", "cell": {"a": 4.168, "b": 13.678, "c": 10.606}, "sites": [["Ga", "4c", 0, 0.2536, 0.25], ["Ge", "4a", 0, 0, 0], ["Br", "4c", 0, 0.9202, 0.25], ["Br", "8f", 0, 0.3618, 0.5568]]}}, "values": {"formation_energy_eV_per_atom": -0.53, "energy_above_hull_meV_per_atom": 199, "cohesive_energy_eV_per_atom": 2.84, "band_gap_eV": 1.99, "gap_is_direct": false, "least_direct_gap_eV": 2.24, "density_g_per_cm3": 4.55, "volume_Å3_per_atom": 27.9, "magnetic_order": "none", "dimensions_of_bonding": 3, "is_polar": false, "nearest_neighbours_Å": {"Ge–Br": 2.78, "Ga–Br": 3.04}, "neighbours": {"Ga": "8 Br (2 at 3.04, 4 at 3.23 and 2 at 3.51 Å)", "Ge": "6 Br (2 at 2.78 and 4 at 2.80 Å) [GeBr₆ octahedron]", "Br1": "2 Ge at 2.78 Å and 2 Ga at 3.04 Å", "Br2": "2 Ge at 2.80 Å (93° apart) and 3 Ga (2 at 3.23 and 1 at 3.51 Å)"}, "lowest_mixture_of_other_formulas": [{"formula": "GaBr3", "space_group": "P2_1/c", "share_of_atoms": 0.8, "formation_energy_eV_per_atom": -0.912, "structure_is_from": "the Materials Project"}, {"formula": "Ge", "share_of_atoms": 0.2}], "energy_above_that_mixture_meV_per_atom": 199}, "notes_on_the_results": {"notes": ["Through its 8 Br, Ga shares faces with 2 Ga, edges with 4 Ga and 6 Ge, and corners with 4 Ge. Through its 6 Br, Ge shares edges with 6 Ga and 2 Ge, and corners with 4 Ga and 2 Ge (Ge–Br–Ge 139°).", "The formation energy is relative to α-Ga, diamond Ge and solid Br₂.", "No moments survive from a start with parallel spins.", "The band gap is indirect, from a point near k = (0.22, 0, 0) to the zone-boundary point k = (0, 1, 0). The least direct gap lies at the zone-boundary point k = (0, 1, 0). Here k is in the reciprocal axes of the conventional cell."], "on_the_method": {"known_error": "On compounds with a large volume per atom in our tests, it missed measured formation enthalpies by 0.06 eV per atom and volumes by 1.7% on average. Its competing phases and elements may have used any of our builds. Put on one zero, their energies agreed within 0.13 meV per atom in nine of ten, but about one magnetic run in fifty ended in another state."}}, "run_times": {"relaxation_and_ground_state": ["The learned potential PET-MAD, first guess at the structure, which DFT may not use (10 atoms): 13 s on 4 vCPUs (AMD EPYC).", "r²SCAN+rVV10 single point (10 atoms, 48 k-points, spin-polarised): 14 s on 4 vCPUs (Intel Xeon).", "r²SCAN+rVV10 relaxation (10 atoms, 48 k-points, 7 steps): 27 s on 4 vCPUs (Intel Xeon).", "r²SCAN+rVV10 relaxation (10 atoms, 162 k-points, 2 steps): 12 s on 16 vCPUs (Intel Xeon).", "r²SCAN+rVV10 single point with band energies (10 atoms, 48 k-points, bands at 52 k-points): 10 s on 16 vCPUs (Intel Xeon).", "r²SCAN+rVV10 single point with band energies, 2 runs (10 atoms, 48 k-points): 10 s (bands at 11 k-points) and 14 s (bands at 21 k-points) on 4 vCPUs (Intel Xeon).", "Together these used 11 vCPU-minutes."]}}